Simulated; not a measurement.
{"subject": "Diffusion of La in place of Hf, with one Hf vacancy, at charge -5, along the (210) twin boundary of HfO2 (monoclinic)", "series": ["Vacancies, alone or with a guest, diffusing along the (210) twin boundary of HfO2 (monoclinic), in which the moving element or its charge changes", "Diffusion of La in place of Hf, with one Hf vacancy, at charge -5, along grain boundaries of HfO2 (monoclinic), in which the boundary changes"], "method": "Plane-wave PAW r²SCAN, at a cutoff of 540 eV, with no spin–orbit coupling, zero-point energy, tunnelling or entropy. The periodic cell has 312 sites and one defect, 10.6 Å from its images. Its size is fixed, as are the atoms at its second boundary, 16.1 Å away on one side and 13.5 Å on the other side. The perfect crystal's cell has 240 sites, and meshes that are about as dense. A learned potential proposed the defect's forms and the hops between them, some of several atoms at once, within about 4.5 Å of the boundary. An optimiser of ours then relaxed on r²SCAN's forces the forms that might be lowest, and the forms and saddles of the lowest routes, aiming at 0.03 eV/Å, on 2 k-points and with a Gaussian smearing of 0.01 eV. Those runs had no spin. For some lesser hop it found only a path that stays under the route's top, and no saddle. Hops in which atoms pass from site to site in a ring round the cell were left out. Each relaxed hop was traced from end to end, in steps that move no atom by more than about 0.7 Å, so a short one may have no points but its ends and its top. No frequencies were calculated. Each energy is a single point on 2 k-points, with a search for lower electronic states, extrapolated from a smearing of 0.01 eV. In the hybrids that search is the program's lighter one. The other methods are such single points on r²SCAN's deciding structures, on 2 k-points, scaled to their own volume of HfO2: HSE06 (510 eV, lengths × 1), DD-PBE0 (510 eV, lengths × 1.001) and PBEsol (510 eV, lengths × 0.9974). Lengths, charges and moments are r²SCAN's. DD-PBE0 is a dielectric-dependent hybrid, whose share of exact exchange, 0.22, is one over r²SCAN's electronic permittivity of the host. The cell's charge is fixed, on a uniform background, with no correction for its images. Levels are means over the k-points, counted from the perfect crystal's valence edge. One with little share near the defect is the host's. The cell's charge bends the bands, and so shifts them by tenths of an eV or more. A route is a chain of hops that carries La on without end, at least partly along the named direction, and its migration barrier is its highest point over that defect's lowest form. A guest and its vacancy or extra atom travel together, within about half the cell's width, so routes on which they part are left out. The perfect crystal's search was also given the hops of a route that a separate search of ours had found. Of the host's atoms only Hf was sent from site to site, so forms and routes with antisites weren't sought, though any that turned up count. They could raise or lower the barrier. Each migration barrier counts from the lowest state in its own cell, so where the boundary binds the mover it can have a higher one than the crystal and still carry more.", "known_errors": "In random cases with a gap, a second search, twice as hard and on another potential, changed the easiest direction's value by 0.14 eV on average (10% of the mean value), and by over 0.1 eV in 2 of 12, and the other direction's by 0.05 eV on average (3% of the mean value), and by over 0.1 eV in 1 of 10. In tests, mostly of metals' grain boundaries, a new search in a cell of about twice the area changed the easiest direction's value by 0.15 eV on average (8% of the mean value), and by over 0.1 eV in 7 of 12, and the other direction's by 0.13 eV on average (6% of the mean value), and by over 0.1 eV in 3 of 11. One ordered boundary or interface at 0 K isn't a real one, which is more disordered and has many routes.", "lab_check": "This sort missed its lab check, of migration barriers in oxides. The mean error of r²SCAN was 2.69 eV for 6 measured activation energies, none in HfO₂ (75% of their size, with all of ours too low). Differences between movers in one oxide were off by 2.33 eV, or 166% of their measured size. A measured one can include the cost of forming the defect, which a migration barrier doesn't.", "clean_boundary": {"method": "r²SCAN", "crystal": "monoclinic", "disorientation_deg": 128.09, "energy_J_m2": 1.608, "excess_volume_A": 0.07, "roomiest_hole_radius_A": 2.1, "roomiest_hole_radius_in_the_bulk_A": 2.03, "repeat_in_coincidence_cells": 1, "found_by": "A search of 2,432 trials on interatomic potentials, ranked by the learned PET-MAD, varied the grains' slide, the boundary's number of atoms and its repeat, at the crystal's composition. r²SCAN relaxed the lowest candidates, and this is the lowest of those that ended soundly, or the simplest that ties with it. Another form lies within 3% of its energy.", "electron's_potential_in_the_upper_grain_over_the_lower_eV": -0.29}, "gap_of_the_perfect_crystal_eV": {"r²SCAN": 4.59, "HSE06": 5.68, "DD-PBE0": 6.15, "PBEsol": 4.0}, "doubts": ["Some of these results are doubtful; see the notes after them."], "in_the_perfect_crystal": [{"defect": "La in place of Hf, with one Hf vacancy", "searched": {"PET-MAD": {"starts": 73, "forms": 74, "paths": 133}, "r²SCAN": {"forms": 30, "paths": 19, "further_tops_looked_at": 5}}, "forms": [{"form": "A", "La": {"neighbours_A": {"O": [2.19, 2.29, 2.31, 2.46, 2.56, 2.76]}, "next_atom_beyond_those_A": 2.97, "Voronoi_volume_A3": 14.2, "from_the_nearest_Hf_site_A": 0.67, "Bader_charge_e": 2.16}, "emptiest_Hf_site_before_it_was_emptied": {"neighbours_A": {"O": [2.04, 2.05, 2.14, 2.14, 2.16, 2.24, 2.25]}, "next_atom_beyond_those_A": 3.31, "Voronoi_volume_A3": 9.2}, "nearest_atom_to_that_site_now_A": 2.14, "La_to_that_A": 2.68, "host_atoms_well_off_their_sites": 1, "levels": {"r²SCAN": {"highest_filled": {"eV": 0.51, "share_near_the_defect": 0.75}, "lowest_empty": {"eV": 4.63, "share_near_the_defect": 0.01}}, "HSE06": {"highest_filled": {"eV": 0.55, "share_near_the_defect": 0.76}, "lowest_empty": {"eV": 5.73, "share_near_the_defect": 0.01}}}, "over_the_lowest_form_eV": {"r²SCAN": 0.0}}, {"form": "B", "La": {"neighbours_A": {"O": [2.21, 2.27, 2.35, 2.36, 2.49, 2.54, 2.56]}, "next_atom_beyond_those_A": 3.34, "Voronoi_volume_A3": 12.9, "from_the_nearest_Hf_site_A": 0.25, "Bader_charge_e": 2.13}, "emptiest_Hf_site_before_it_was_emptied": {"neighbours_A": {"O": [2.04, 2.05, 2.14, 2.14, 2.16, 2.24, 2.25]}, "next_atom_beyond_those_A": 3.31, "Voronoi_volume_A3": 9.2}, "nearest_atom_to_that_site_now_A": 2.13, "La_to_that_A": 3.21, "levels": {"r²SCAN": {"highest_filled": {"eV": 0.47, "share_near_the_defect": 0.74}, "lowest_empty": {"eV": 4.63, "share_near_the_defect": 0.01}}}, "over_the_lowest_form_eV": {"r²SCAN": 0.73}}, {"form": "C", "La": {"neighbours_A": {"O": [2.26, 2.3, 2.3, 2.36, 2.44, 2.45, 2.51]}, "next_atom_beyond_those_A": 3.26, "Voronoi_volume_A3": 12.5, "from_the_nearest_Hf_site_A": 0.18, "Bader_charge_e": 2.13}, "emptiest_Hf_site_before_it_was_emptied": {"neighbours_A": {"O": [2.04, 2.05, 2.14, 2.14, 2.16, 2.24, 2.25]}, "next_atom_beyond_those_A": 3.31, "Voronoi_volume_A3": 9.2}, "nearest_atom_to_that_site_now_A": 2.17, "La_to_that_A": 3.24, "levels": {"r²SCAN": {"highest_filled": {"eV": 0.53, "share_near_the_defect": 0.72}, "lowest_empty": {"eV": 4.62, "share_near_the_defect": 0.02}}}, "over_the_lowest_form_eV": {"r²SCAN": 0.81}}, {"form": "D", "La": {"neighbours_A": {"O": [2.17, 2.24, 2.37, 2.42, 2.46, 2.48, 2.55]}, "next_atom_beyond_those_A": 3.34, "Voronoi_volume_A3": 12.6, "from_the_nearest_Hf_site_A": 0.2, "Bader_charge_e": 2.1}, "emptiest_Hf_site_before_it_was_emptied": {"neighbours_A": {"O": [2.04, 2.05, 2.14, 2.14, 2.16, 2.24, 2.25]}, "next_atom_beyond_those_A": 3.31, "Voronoi_volume_A3": 9.2}, "nearest_atom_to_that_site_now_A": 2.04, "La_to_that_A": 3.77, "levels": {"r²SCAN": {"highest_filled": {"eV": 0.87, "share_near_the_defect": 0.89}, "lowest_empty": {"eV": 4.63, "share_near_the_defect": 0.01}}}, "over_the_lowest_form_eV": {"r²SCAN": 0.89}}, {"form": "E", "La": {"neighbours_A": {"O": [2.25, 2.28, 2.35, 2.38, 2.5, 2.52, 2.55, 2.57]}, "next_atom_beyond_those_A": 3.39, "Voronoi_volume_A3": 11.9, "from_the_nearest_Hf_site_A": 0.22, "Bader_charge_e": 2.12}, "emptiest_Hf_site_before_it_was_emptied": {"neighbours_A": {"O": [2.04, 2.05, 2.14, 2.14, 2.16, 2.24, 2.25]}, "next_atom_beyond_those_A": 3.31, "Voronoi_volume_A3": 9.2}, "nearest_atom_to_that_site_now_A": 2.09, "La_to_that_A": 3.26, "host_atoms_well_off_their_sites": 2, "levels": {"r²SCAN": {"highest_filled": {"eV": 0.69, "share_near_the_defect": 0.68}, "lowest_empty": {"eV": 4.62, "share_near_the_defect": 0.01}}}, "over_the_lowest_form_eV": {"r²SCAN": 1.74}}], "main_hops": [{"hop": 1, "between_forms": ["B", "C"], "atoms_that_move_A": [["La", 3.03]], "La_at_the_top": {"neighbours_A": {"O": [2.2, 2.23, 2.24]}, "next_atom_beyond_those_A": 2.58, "Voronoi_volume_A3": 14.9, "Bader_charge_e": 2.11}, "levels": {"r²SCAN": {"highest_filled": {"eV": 0.4, "share_near_the_defect": 0.68}, "lowest_empty": {"eV": 4.62, "share_near_the_defect": 0.02}}}, "top_over_its_two_ends_eV": {"r²SCAN": [0.94, 0.86]}, "top_over_the_lowest_form_eV": {"r²SCAN": 1.67}}, {"hop": 2, "between_forms": ["E", "D"], "atoms_that_move_A": [["Hf", 2.62], ["O", 1.3], ["O", 1.08]], "Hf_at_the_top": {"neighbours_A": {"O": [1.92, 1.99, 2.08, 2.12]}, "next_atom_beyond_those_A": 2.44, "Voronoi_volume_A3": 11.3, "Bader_charge_e": 2.69}, "levels": {"r²SCAN": {"highest_filled": {"eV": 0.34, "share_near_the_defect": 0.82}, "lowest_empty": {"eV": 4.63, "share_near_the_defect": 0.04}}, "HSE06": {"highest_filled": {"eV": 0.35, "share_near_the_defect": 0.82}, "lowest_empty": {"eV": 5.73, "share_near_the_defect": 0.04}}}, "top_over_its_two_ends_eV": {"r²SCAN": [1.3, 2.15]}, "top_over_the_lowest_form_eV": {"r²SCAN": 3.04}}], "lowest_route_in_any_direction": {"hops_in_a_repeat": 12, "repeat_A": 5.29, "highest_hop": 2, "migration_barrier_eV": {"r²SCAN": 3.04, "HSE06": 2.99, "DD-PBE0": 2.97, "PBEsol": 2.88}}}], "at_the_boundary": [{"defect": "La in place of Hf, with one Hf vacancy", "searched": {"PET-MAD": {"starts": 292, "forms": 346, "paths": 203}, "r²SCAN": {"forms": 45, "paths": 27, "further_tops_looked_at": 4}}, "forms": [{"form": "A", "La": {"height_A": 0.45, "neighbours_A": {"O": [2.28, 2.4, 2.43, 2.52, 2.54, 2.64, 2.67, 2.69]}, "next_atom_beyond_those_A": 3.24, "Voronoi_volume_A3": 13.6, "from_the_nearest_Hf_site_A": 0.3, "Bader_charge_e": 2.21}, "emptiest_Hf_site_before_it_was_emptied": {"height_A": 0.44, "neighbours_A": {"O": [1.94, 2.06, 2.07, 2.08, 2.1, 2.22]}, "next_atom_beyond_those_A": 2.88, "Voronoi_volume_A3": 9.2}, "nearest_atom_to_that_site_now_A": 1.89, "La_to_that_A": 6.11, "levels": {"r²SCAN": {"highest_filled": {"eV": 0.78, "share_near_the_defect": 0.62}, "lowest_empty": {"eV": 4.25, "share_near_the_defect": 0.0}}, "HSE06": {"highest_filled": {"eV": 0.82, "share_near_the_defect": 0.63}, "lowest_empty": {"eV": 5.3, "share_near_the_defect": 0.0}}}, "over_the_lowest_form_eV": {"r²SCAN": 0.0}}, {"form": "B", "La": {"height_A": 2.7, "neighbours_A": {"O": [2.28, 2.3, 2.39, 2.41, 2.56, 2.7, 2.93, 2.93]}, "next_atom_beyond_those_A": 3.37, "Voronoi_volume_A3": 14.2, "from_the_nearest_Hf_site_A": 0.83, "Bader_charge_e": 2.17}, "emptiest_Hf_site_before_it_was_emptied": {"height_A": 0.39, "neighbours_A": {"O": [1.97, 2.0, 2.04, 2.08, 2.13, 2.25]}, "next_atom_beyond_those_A": 3.12, "Voronoi_volume_A3": 9.8}, "nearest_atom_to_that_site_now_A": 1.86, "La_to_that_A": 2.93, "levels": {"r²SCAN": {"highest_filled": {"eV": 0.82, "share_near_the_defect": 0.76}, "lowest_empty": {"eV": 4.28, "share_near_the_defect": 0.0}}}, "over_the_lowest_form_eV": {"r²SCAN": 1.68}}, {"form": "C", "La": {"height_A": 0.25, "neighbours_A": {"O": [2.26, 2.29, 2.41, 2.42, 2.43, 2.51, 2.59]}, "next_atom_beyond_those_A": 3.18, "Voronoi_volume_A3": 13.1, "from_the_nearest_Hf_site_A": 0.39, "Bader_charge_e": 2.19}, "emptiest_Hf_site_before_it_was_emptied": {"height_A": 2.26, "neighbours_A": {"O": [1.98, 2.04, 2.14, 2.17, 2.21, 2.24, 2.43]}, "next_atom_beyond_those_A": 3.15, "Voronoi_volume_A3": 9.4}, "nearest_atom_to_that_site_now_A": 2.11, "La_to_that_A": 3.29, "levels": {"r²SCAN": {"highest_filled": {"eV": 0.51, "share_near_the_defect": 0.34}, "lowest_empty": {"eV": 4.27, "share_near_the_defect": 0.0}}}, "over_the_lowest_form_eV": {"r²SCAN": 1.8}}, {"form": "D", "La": {"height_A": 2.98, "neighbours_A": {"O": [2.26, 2.31, 2.42, 2.42, 2.48, 2.6, 2.7, 2.9]}, "next_atom_beyond_those_A": 3.28, "Voronoi_volume_A3": 13.3, "from_the_nearest_Hf_site_A": 0.54, "Bader_charge_e": 2.16}, "emptiest_Hf_site_before_it_was_emptied": {"height_A": 0.67, "neighbours_A": {"O": [2.02, 2.07, 2.13, 2.14, 2.33, 2.47]}, "next_atom_beyond_those_A": 2.73, "Voronoi_volume_A3": 10.4}, "nearest_atom_to_that_site_now_A": 2.13, "La_to_that_A": 2.92, "host_atoms_well_off_their_sites": 2, "levels": {"r²SCAN": {"highest_filled": {"eV": 0.59, "share_near_the_defect": 0.66}, "lowest_empty": {"eV": 4.26, "share_near_the_defect": 0.0}}}, "over_the_lowest_form_eV": {"r²SCAN": 2.73}}, {"form": "E", "La": {"height_A": 0.66, "neighbours_A": {"O": [2.23, 2.28, 2.37, 2.43, 2.7, 2.72, 2.77, 2.87]}, "next_atom_beyond_those_A": 3.37, "Voronoi_volume_A3": 13.7, "from_the_nearest_Hf_site_A": 0.2, "Bader_charge_e": 2.18}, "emptiest_Hf_site_before_it_was_emptied": {"height_A": 3.48, "neighbours_A": {"O": [2.04, 2.11, 2.12, 2.16, 2.17, 2.2, 2.28]}, "next_atom_beyond_those_A": 3.34, "Voronoi_volume_A3": 9.4}, "nearest_atom_to_that_site_now_A": 2.14, "La_to_that_A": 3.55, "host_atoms_well_off_their_sites": 1, "levels": {"r²SCAN": {"highest_filled": {"eV": 0.84, "share_near_the_defect": 0.63}, "lowest_empty": {"eV": 4.31, "share_near_the_defect": 0.0}}}, "over_the_lowest_form_eV": {"r²SCAN": 2.82}}, {"form": "F", "La": {"height_A": 2.94, "neighbours_A": {"O": [2.23, 2.26, 2.27, 2.5, 2.54, 2.78, 2.86]}, "next_atom_beyond_those_A": 3.24, "Voronoi_volume_A3": 13.9, "from_the_nearest_Hf_site_A": 0.55, "Bader_charge_e": 2.14}, "emptiest_Hf_site_before_it_was_emptied": {"height_A": 0.67, "neighbours_A": {"O": [2.02, 2.07, 2.13, 2.14, 2.33, 2.47]}, "next_atom_beyond_those_A": 2.73, "Voronoi_volume_A3": 10.4}, "nearest_atom_to_that_site_now_A": 2.06, "La_to_that_A": 2.96, "levels": {"r²SCAN": {"highest_filled": {"eV": 0.76, "share_near_the_defect": 0.76}, "lowest_empty": {"eV": 4.26, "share_near_the_defect": 0.0}}}, "over_the_lowest_form_eV": {"r²SCAN": 3.6}}, {"form": "G", "La": {"height_A": 1.75, "neighbours_A": {"O": [2.12, 2.25, 2.31, 2.33, 2.37, 2.46]}, "next_atom_beyond_those_A": 2.78, "Voronoi_volume_A3": 12.5, "from_the_nearest_Hf_site_A": 1.72, "Bader_charge_e": 2.06}, "emptiest_Hf_site_before_it_was_emptied": {"height_A": 2.26, "neighbours_A": {"O": [1.98, 2.04, 2.14, 2.17, 2.21, 2.24, 2.43]}, "next_atom_beyond_those_A": 3.15, "Voronoi_volume_A3": 9.4}, "nearest_atom_to_that_site_now_A": 2.02, "La_to_that_A": 2.95, "host_atoms_well_off_their_sites": 1, "levels": {"r²SCAN": {"highest_filled": {"eV": 0.69, "share_near_the_defect": 0.37}, "lowest_empty": {"eV": 4.25, "share_near_the_defect": 0.0}}}, "over_the_lowest_form_eV": {"r²SCAN": 6.32}}], "main_hops": [{"hop": 1, "between_forms": ["E", "F"], "atoms_that_move_A": [["La", 3.09]], "La_at_the_top": {"height_A": 1.97, "neighbours_A": {"O": [2.2, 2.21]}, "next_atom_beyond_those_A": 2.46, "Voronoi_volume_A3": 15.8, "Bader_charge_e": 2.18}, "levels": {"r²SCAN": {"highest_filled": {"eV": 0.57, "share_near_the_defect": 0.4}, "lowest_empty": {"eV": 4.28, "share_near_the_defect": 0.0}}}, "top_over_its_two_ends_eV": {"r²SCAN": [1.12, 0.34]}, "top_over_the_lowest_form_eV": {"r²SCAN": 3.94}}, {"hop": 2, "between_forms": ["B", "D"], "atoms_that_move_A": [["Hf", 3.13], ["O", 1.54], ["O", 1.38], ["O", 1.01]], "Hf_at_the_top": {"height_A": 0.19, "neighbours_A": {"O": [1.88, 1.92, 1.99, 2.09]}, "next_atom_beyond_those_A": 2.9, "Voronoi_volume_A3": 12.2, "Bader_charge_e": 2.5}, "levels": {"r²SCAN": {"highest_filled": {"eV": 0.62, "share_near_the_defect": 0.86}, "lowest_empty": {"eV": 4.28, "share_near_the_defect": 0.0}}, "HSE06": {"highest_filled": {"eV": 0.66, "share_near_the_defect": 0.86}, "lowest_empty": {"eV": 5.34, "share_near_the_defect": 0.0}}}, "top_over_its_two_ends_eV": {"r²SCAN": [3.3, 2.25]}, "top_over_the_lowest_form_eV": {"r²SCAN": 4.98}}, {"hop": 3, "between_forms": ["one that isn't listed", "one that isn't listed"], "atoms_that_move_A": [["Hf", 2.34], ["O", 1.59], ["O", 1.52], ["Hf", 1.33], ["O", 1.05], ["O", 0.95]], "Hf_at_the_top": {"height_A": 1.55, "neighbours_A": {"O": [1.95, 1.95, 2.01, 2.13, 2.22, 2.52]}, "next_atom_beyond_those_A": 2.88, "Voronoi_volume_A3": 10.1, "Bader_charge_e": 2.66}, "levels": {"r²SCAN": {"highest_filled": {"eV": 0.74, "share_near_the_defect": 0.63}, "lowest_empty": {"eV": 4.27, "share_near_the_defect": 0.0}}, "HSE06": {"highest_filled": {"eV": 0.77, "share_near_the_defect": 0.69}, "lowest_empty": {"eV": 5.32, "share_near_the_defect": 0.0}}}, "top_over_the_lowest_form_eV": {"r²SCAN": 7.06}}, {"hop": 4, "between_forms": ["G", "C"], "atoms_that_move_A": [["Hf", 2.47], ["La", 1.52]], "La_at_the_top": {"height_A": 1.27, "neighbours_A": {"O": [2.12, 2.23, 2.29, 2.4, 2.44, 2.49]}, "next_atom_beyond_those_A": 2.9, "Voronoi_volume_A3": 12.4, "Bader_charge_e": 2.1}, "levels": {"r²SCAN": {"highest_filled": {"eV": 0.65, "share_near_the_defect": 0.7}, "lowest_empty": {"eV": 4.27, "share_near_the_defect": 0.0}}, "HSE06": {"highest_filled": {"eV": 0.69, "share_near_the_defect": 0.7}, "lowest_empty": {"eV": 5.33, "share_near_the_defect": 0.0}}}, "top_over_its_two_ends_eV": {"r²SCAN": [0.78, 5.3]}, "top_over_the_lowest_form_eV": {"r²SCAN": 7.1}}], "lowest_route_along_[001]": {"hops_in_a_repeat": 11, "repeat_A": {"[001]": 5.29, "normal to [001]": 0.0}, "highest_hop": 2, "migration_barrier_eV": {"r²SCAN": 4.98, "HSE06": 5.08, "DD-PBE0": 5.04, "PBEsol": 4.61}}, "lowest_route_along_the_normal_to_[001]": {"hops_in_a_repeat": 18, "repeat_A": {"[001]": 0.84, "normal to [001]": 11.53}, "highest_hop": 4, "migration_barrier_eV": {"r²SCAN": 7.1, "HSE06": 7.1, "DD-PBE0": 7.04, "PBEsol": 6.7}}}], "result": {"in the perfect crystal": {"migration_barrier_eV": {"r²SCAN": 3.04, "HSE06": 2.99, "DD-PBE0": 2.97, "PBEsol": 2.88}}, "along [001]": {"migration_barrier_eV": {"r²SCAN": 4.98, "HSE06": 5.08, "DD-PBE0": 5.04, "PBEsol": 4.61}}, "along the normal to [001]": {"migration_barrier_eV": {"r²SCAN": 7.1, "HSE06": 7.1, "DD-PBE0": 7.04, "PBEsol": 6.7}}, "easiest_direction_less_the_perfect_crystal_eV": {"r²SCAN": 1.94, "HSE06": 2.09, "DD-PBE0": 2.07, "PBEsol": 1.73}, "agreement": "The methods agree on the sign. In r²SCAN, HSE06, DD-PBE0 and PBEsol the migration barrier is higher along the boundary. They span 0.36 eV, or 17% of the largest. A charged cell gives no segregation energy, so this doesn't say whether the boundary carries more or less than the crystal. A barrier can be higher only because the defect is bound.", "log10_rates": {"about": "The common logarithm of (kT/h) exp(−E/kT), per second, with that migration barrier as E. The prefactor is assumed, and entropies and correlation are left out, so it may be off by a few powers of ten. It's for a defect that is already there.", "at_400_C": {"easiest direction": {"r²SCAN": -24.1, "HSE06": -24.9, "DD-PBE0": -24.6, "PBEsol": -21.4, "spread": 3.5}, "perfect crystal": {"r²SCAN": -9.6, "HSE06": -9.2, "DD-PBE0": -9.1, "PBEsol": -8.4, "spread": 1.2}}, "at_1000_C": {"easiest direction": {"r²SCAN": -6.3, "HSE06": -6.7, "DD-PBE0": -6.5, "PBEsol": -4.8, "spread": 1.9}, "perfect crystal": {"r²SCAN": 1.4, "HSE06": 1.6, "DD-PBE0": 1.7, "PBEsol": 2.0, "spread": 0.6}}}}, "structures": {"of": "La in place of Hf, with one Hf vacancy, at the boundary, relaxed in r²SCAN", "cell_A": [[10.5898, 0.0, 0.0], [4.4535, 11.5256, 0.0], [-1.4613, 3.6388, 29.6094]], "boundary_at_z_A": 14.8, "symbols": "O O O O O O O O O O O O O O O O O O O O O O O O O O O O O O O O Hf Hf Hf Hf Hf Hf Hf Hf Hf Hf Hf Hf O O O O O O O O O O O O O O O O O O O O O O O O O O O O O O O O O O O O O O O O O O O O O O O O O O O O O O O O O O O O O O O O O O O O O O O O O O O O O O O O O O O O O O O O O O O O O O O O O O O O O O O O O O O O O O O O O O O O O O O O O O O O O O O O O O O O O O O O O O O O O O O O O O O O O O O O O O O O O O O O O O O O O O O O O O O O O O O O Hf Hf Hf Hf Hf Hf Hf Hf Hf Hf Hf Hf Hf Hf Hf Hf Hf Hf Hf Hf Hf Hf Hf Hf Hf Hf Hf Hf Hf Hf Hf Hf Hf Hf Hf Hf Hf Hf Hf Hf Hf Hf Hf Hf Hf Hf Hf Hf Hf Hf Hf Hf Hf Hf Hf Hf Hf Hf Hf Hf Hf Hf Hf Hf Hf Hf Hf Hf Hf Hf Hf Hf Hf Hf Hf Hf Hf Hf Hf Hf Hf Hf Hf Hf Hf Hf Hf Hf Hf Hf La", "lowest_form_A": [[3.61, 0.96, 0.06], [0.95, 1.27, 0.22], [4.02, 6.54, 0.29], [-0.8, 12.08, 26.71], [3.03, 6.0, 26.89], [1.89, 12.15, 26.93], [0.27, 6.89, 27.14], [1.88, 14.74, 27.4], [2.12, 9.15, 27.52], [-0.56, 9.35, 27.58], [0.02, 3.46, 27.64], [-1.38, 12.91, 29.04], [2.14, 7.18, 29.25], [-0.1, 10.9, 29.46], [-0.64, 7.63, 29.53], [1.34, 13.28, 29.56], [8.91, 0.96, 0.06], [6.24, 1.27, 0.22], [9.32, 6.54, 0.29], [4.5, 12.08, 26.71], [8.33, 6.0, 26.89], [7.19, 12.15, 26.93], [5.56, 6.89, 27.14], [7.17, 14.74, 27.4], [7.42, 9.15, 27.52], [4.74, 9.35, 27.58], [5.32, 3.46, 27.64], [3.92, 12.91, 29.04], [7.44, 7.18, 29.25], [5.2, 10.9, 29.46], [4.65, 7.63, 29.53], [6.63, 13.28, 29.56], [1.26, 5.2, 27.6], [0.44, 13.31, 27.83], [3.58, 7.65, 27.88], [-1.82, 10.93, 28.23], [2.91, 14.78, 29.3], [0.85, 9.02, 29.33], [6.56, 5.2, 27.6], [5.74, 13.31, 27.83], [8.88, 7.65, 27.88], [3.48, 10.93, 28.23], [8.2, 14.78, 29.3], [6.14, 9.02, 29.33], [-0.09, 10.62, 1.63], [2.24, 5.27, 1.75], [4.8, 4.46, 2.2], [2.39, 10.51, 2.24], [1.3, 2.61, 2.34], [-0.08, 8.02, 2.49], [2.59, 7.99, 2.51], [3.92, 1.81, 2.6], [2.12, 0.67, 4.01], [0.08, 6.01, 4.09], [2.72, 5.91, 4.15], [3.96, 11.38, 4.38], [0.45, 9.52, 4.46], [2.57, 3.43, 4.78], [-0.09, 3.37, 4.8], [3.11, 8.72, 4.88], [1.33, 7.49, 6.28], [0.06, 1.34, 6.34], [2.7, 1.26, 6.4], [3.98, 6.73, 6.64], [0.46, 4.87, 6.77], [1.73, 10.3, 6.98], [-0.92, 10.24, 7.02], [3.1, 4.08, 7.17], [1.34, 2.84, 8.55], [-0.78, 8.22, 8.6], [1.87, 8.12, 8.64], [3.98, 2.06, 8.92], [-0.38, 11.73, 9.01], [1.7, 5.65, 9.31], [4.34, 5.59, 9.33], [2.33, 10.87, 9.37], [0.54, 9.7, 10.76], [1.83, 3.56, 10.95], [4.5, 3.55, 10.91], [3.14, 9.0, 11.12], [1.25, 12.6, 11.04], [-0.37, 7.11, 11.2], [2.2, 6.32, 11.7], [3.69, 12.52, 11.7], [0.41, 5.05, 13.17], [3.54, 10.44, 13.2], [0.76, 10.61, 13.1], [1.71, 1.88, 13.55], [3.56, 7.69, 13.6], [3.11, 4.36, 13.48], [0.81, 8.01, 13.79], [4.58, 2.34, 13.89], [3.09, 12.05, 15.46], [3.55, 5.76, 15.45], [0.89, 6.03, 15.55], [0.34, 12.06, 15.59], [2.89, 8.06, 16.09], [0.96, 3.09, 16.15], [-0.06, 9.05, 16.29], [3.79, 3.08, 16.34], [1.64, 10.32, 17.73], [3.57, 5.09, 18.02], [2.44, 13.04, 18.11], [1.07, 5.05, 18.06], [-1.04, 11.21, 18.09], [3.83, 7.65, 18.53], [1.14, 7.58, 18.49], [0.68, 2.26, 18.62], [3.67, 9.71, 20.05], [1.02, 9.74, 20.11], [2.46, 3.47, 20.01], [-0.25, 4.32, 20.44], [3.28, 6.2, 20.59], [1.16, 12.24, 20.68], [-1.49, 12.34, 20.74], [0.65, 6.92, 20.87], [2.38, 8.19, 22.25], [-0.78, 2.84, 22.42], [1.85, 2.91, 22.42], [-0.28, 8.96, 22.59], [3.24, 10.85, 22.67], [0.55, 11.7, 23.04], [1.99, 5.36, 23.08], [-0.66, 5.49, 23.12], [2.39, 12.82, 24.45], [1.85, 7.54, 24.64], [-0.87, 7.53, 24.75], [-1.27, 3.96, 25.01], [1.9, 10.07, 25.06], [-0.18, 13.72, 25.06], [-0.59, 10.07, 25.07], [1.34, 4.84, 25.52], [5.2, 10.62, 1.63], [7.53, 5.27, 1.75], [10.1, 4.46, 2.2], [7.68, 10.51, 2.24], [6.59, 2.61, 2.34], [5.21, 8.02, 2.49], [7.88, 7.99, 2.51], [9.22, 1.8, 2.6], [7.42, 0.67, 4.01], [5.37, 6.01, 4.09], [8.02, 5.91, 4.14], [9.26, 11.38, 4.37], [5.74, 9.52, 4.46], [7.86, 3.43, 4.77], [5.2, 3.37, 4.8], [8.4, 8.72, 4.88], [6.63, 7.48, 6.29], [5.35, 1.34, 6.34], [8.0, 1.27, 6.4], [9.28, 6.72, 6.63], [5.75, 4.87, 6.77], [7.02, 10.29, 7.0], [4.38, 10.24, 7.04], [8.38, 4.08, 7.14], [6.62, 2.84, 8.54], [4.51, 8.23, 8.62], [7.15, 8.12, 8.65], [9.3, 2.08, 8.91], [4.94, 11.74, 9.0], [6.99, 5.65, 9.29], [9.64, 5.58, 9.29], [7.61, 10.87, 9.4], [5.8, 9.75, 10.83], [7.12, 3.58, 10.92], [9.79, 3.6, 10.89], [8.43, 8.97, 11.07], [6.5, 12.55, 11.16], [4.91, 7.13, 11.24], [7.52, 6.24, 11.68], [8.98, 12.43, 11.77], [5.71, 5.05, 13.16], [8.78, 10.28, 13.2], [6.16, 10.53, 13.34], [7.04, 1.77, 13.37], [8.9, 7.56, 13.5], [8.29, 4.22, 13.68], [6.09, 7.89, 13.72], [9.74, 2.37, 13.9], [8.46, 11.63, 15.46], [8.88, 5.82, 15.51], [6.21, 6.01, 15.58], [5.58, 11.76, 15.7], [7.98, 8.28, 15.93], [6.38, 3.06, 16.12], [5.29, 9.09, 16.23], [9.04, 3.15, 16.35], [6.95, 10.33, 17.63], [8.85, 5.12, 18.03], [7.7, 13.01, 18.16], [6.38, 5.1, 18.05], [4.28, 11.2, 18.1], [9.1, 7.66, 18.46], [6.43, 7.61, 18.47], [5.92, 2.3, 18.59], [8.96, 9.69, 20.06], [6.31, 9.76, 20.04], [7.74, 3.46, 20.04], [5.06, 4.32, 20.45], [8.58, 6.2, 20.58], [6.46, 12.22, 20.69], [3.82, 12.37, 20.75], [5.95, 6.93, 20.86], [7.67, 8.2, 22.24], [4.51, 2.82, 22.4], [7.14, 2.91, 22.42], [5.02, 8.97, 22.57], [8.53, 10.84, 22.68], [5.84, 11.7, 23.05], [7.28, 5.37, 23.08], [4.64, 5.49, 23.12], [7.69, 12.82, 24.45], [7.14, 7.54, 24.63], [4.43, 7.53, 24.74], [4.02, 3.95, 25.0], [7.2, 10.07, 25.06], [5.11, 13.72, 25.07], [4.71, 10.06, 25.07], [6.64, 4.84, 25.51], [4.91, 2.7, 1.09], [1.3, 8.99, 1.25], [2.25, 0.8, 1.94], [3.95, 6.28, 2.42], [3.94, 9.66, 3.29], [1.29, 4.36, 3.37], [1.35, 7.7, 4.3], [3.9, 1.66, 4.69], [3.99, 4.98, 5.6], [0.43, 11.25, 5.6], [1.34, 3.04, 6.55], [3.1, 8.55, 6.96], [3.16, 11.87, 7.87], [0.43, 6.59, 7.92], [0.53, 9.92, 8.77], [3.08, 3.87, 9.25], [3.14, 7.23, 10.15], [0.5, 1.9, 10.22], [0.48, 5.28, 11.08], [2.2, 10.82, 11.52], [3.09, 2.56, 12.41], [-0.47, 8.89, 12.34], [2.15, 6.18, 13.77], [-0.78, 11.96, 13.78], [-0.37, 4.21, 14.93], [-0.64, 7.54, 15.18], [1.71, 13.54, 15.13], [2.35, 6.47, 17.19], [2.34, 3.36, 17.82], [-0.13, 9.41, 18.27], [2.46, 11.32, 19.2], [-0.28, 6.0, 19.21], [2.39, 8.0, 20.19], [-0.2, 14.02, 20.6], [-0.29, 10.69, 21.44], [3.29, 4.43, 21.57], [2.38, 12.67, 22.37], [0.63, 7.17, 22.83], [3.27, 9.16, 23.83], [0.57, 3.87, 23.84], [3.16, 5.78, 24.77], [0.64, 11.72, 25.03], [0.64, 8.65, 25.88], [3.2, 13.72, 25.99], [10.21, 2.7, 1.09], [6.6, 8.99, 1.25], [7.54, 0.8, 1.94], [9.25, 6.29, 2.42], [9.23, 9.66, 3.29], [6.58, 4.36, 3.37], [6.65, 7.7, 4.3], [9.2, 1.66, 4.69], [9.29, 4.98, 5.58], [5.73, 11.25, 5.61], [6.62, 3.03, 6.53], [8.39, 8.54, 6.96], [8.45, 11.84, 7.88], [5.72, 6.59, 7.93], [5.83, 9.93, 8.8], [8.36, 3.88, 9.19], [8.42, 7.2, 10.13], [5.75, 1.91, 10.21], [5.75, 5.27, 11.11], [7.48, 10.78, 11.57], [8.46, 2.59, 12.19], [4.82, 8.91, 12.42], [7.44, 6.13, 13.77], [4.75, 12.08, 13.87], [4.72, 4.13, 14.84], [4.75, 7.46, 15.2], [9.41, 12.98, 16.9], [7.04, 10.2, 15.53], [4.3, 12.97, 16.96], [7.64, 6.54, 17.15], [7.63, 3.42, 17.98], [5.13, 9.37, 18.28], [7.76, 11.3, 19.21], [5.0, 5.99, 19.22], [7.7, 7.99, 20.18], [5.13, 14.05, 20.62], [5.0, 10.71, 21.43], [8.59, 4.45, 21.6], [7.67, 12.66, 22.38], [5.92, 7.18, 22.82], [8.56, 9.15, 23.84], [5.86, 3.87, 23.83], [8.45, 5.78, 24.78], [5.93, 11.72, 25.03], [5.93, 8.64, 25.88], [8.5, 13.72, 25.99], [1.94, 9.96, 15.25]], "top_of_the_easiest_route_A": [[3.61, 0.96, 0.06], [0.95, 1.27, 0.22], [4.02, 6.54, 0.29], [-0.8, 12.08, 26.71], [3.03, 6.0, 26.89], [1.89, 12.15, 26.93], [0.27, 6.89, 27.14], [1.88, 14.74, 27.4], [2.12, 9.15, 27.52], [-0.56, 9.35, 27.58], [0.02, 3.46, 27.64], [-1.38, 12.91, 29.04], [2.14, 7.18, 29.25], [-0.1, 10.9, 29.46], [-0.64, 7.63, 29.53], [1.34, 13.28, 29.56], [8.91, 0.96, 0.06], [6.24, 1.27, 0.22], [9.32, 6.54, 0.29], [4.5, 12.08, 26.71], [8.33, 6.0, 26.89], [7.19, 12.15, 26.93], [5.56, 6.89, 27.14], [7.17, 14.74, 27.4], [7.42, 9.15, 27.52], [4.74, 9.35, 27.58], [5.32, 3.46, 27.64], [3.92, 12.91, 29.04], [7.44, 7.18, 29.25], [5.2, 10.9, 29.46], [4.65, 7.63, 29.53], [6.63, 13.28, 29.56], [1.26, 5.2, 27.6], [0.44, 13.31, 27.83], [3.58, 7.65, 27.88], [-1.82, 10.93, 28.23], [2.91, 14.78, 29.3], [0.85, 9.02, 29.33], [6.56, 5.2, 27.6], [5.74, 13.31, 27.83], [8.88, 7.65, 27.88], [3.48, 10.93, 28.23], [8.2, 14.78, 29.3], [6.14, 9.02, 29.33], [-0.08, 10.62, 1.63], [2.24, 5.26, 1.75], [4.81, 4.44, 2.2], [2.4, 10.5, 2.24], [1.31, 2.6, 2.33], [-0.08, 8.0, 2.48], [2.6, 7.98, 2.5], [3.93, 1.78, 2.6], [2.13, 0.66, 4.01], [0.09, 5.99, 4.09], [2.74, 5.88, 4.14], [3.98, 11.34, 4.38], [0.47, 9.5, 4.45], [2.59, 3.4, 4.77], [-0.07, 3.33, 4.79], [3.13, 8.68, 4.87], [1.35, 7.46, 6.26], [0.08, 1.31, 6.34], [2.73, 1.22, 6.4], [4.0, 6.68, 6.64], [0.49, 4.83, 6.73], [1.76, 10.26, 6.96], [-0.9, 10.2, 7.01], [3.13, 4.03, 7.15], [1.35, 2.8, 8.54], [-0.76, 8.16, 8.57], [1.9, 8.06, 8.62], [4.01, 2.02, 8.92], [-0.33, 11.69, 8.98], [1.73, 5.59, 9.26], [4.4, 5.52, 9.3], [2.34, 10.83, 9.37], [0.55, 9.59, 10.71], [1.88, 3.44, 10.92], [4.54, 3.5, 10.93], [3.18, 8.9, 11.07], [1.28, 12.56, 11.13], [-0.34, 7.01, 11.16], [2.4, 6.03, 11.6], [3.73, 12.5, 11.79], [0.58, 4.92, 13.12], [3.51, 10.32, 13.11], [0.72, 10.5, 13.02], [1.73, 1.81, 13.51], [3.76, 7.44, 13.51], [3.26, 4.08, 13.58], [1.23, 7.85, 13.17], [4.46, 2.01, 14.0], [3.23, 11.93, 15.46], [3.66, 5.7, 15.47], [1.02, 6.21, 15.42], [0.26, 12.12, 15.9], [2.77, 8.09, 15.94], [1.22, 2.91, 16.18], [-0.25, 9.63, 15.36], [3.86, 3.08, 16.32], [1.78, 10.21, 17.72], [3.62, 5.04, 18.05], [2.34, 13.0, 17.94], [1.08, 5.04, 17.95], [-1.05, 11.5, 18.35], [3.82, 7.63, 18.4], [1.14, 7.5, 18.43], [0.57, 2.4, 18.67], [3.68, 9.68, 20.01], [1.07, 9.77, 20.2], [2.47, 3.45, 20.07], [-0.18, 4.37, 20.51], [3.26, 6.22, 20.54], [1.12, 12.3, 20.65], [-1.54, 12.43, 20.77], [0.63, 6.97, 20.86], [2.39, 8.18, 22.24], [-0.78, 2.84, 22.42], [1.85, 2.94, 22.45], [-0.29, 8.98, 22.58], [3.21, 10.85, 22.66], [0.53, 11.72, 23.01], [1.99, 5.39, 23.09], [-0.66, 5.51, 23.14], [2.39, 12.82, 24.44], [1.85, 7.56, 24.64], [-0.87, 7.54, 24.75], [-1.28, 3.96, 25.01], [1.89, 10.08, 25.05], [-0.18, 13.73, 25.07], [-0.59, 10.08, 25.08], [1.34, 4.85, 25.52], [5.21, 10.62, 1.63], [7.53, 5.26, 1.75], [10.1, 4.44, 2.2], [7.69, 10.5, 2.24], [6.61, 2.6, 2.33], [5.22, 8.0, 2.49], [7.89, 7.98, 2.5], [9.23, 1.78, 2.6], [7.42, 0.66, 4.0], [5.38, 5.99, 4.09], [8.03, 5.88, 4.14], [9.27, 11.35, 4.38], [5.76, 9.5, 4.45], [7.88, 3.4, 4.76], [5.22, 3.34, 4.79], [8.42, 8.69, 4.87], [6.64, 7.46, 6.27], [5.37, 1.31, 6.34], [8.02, 1.23, 6.4], [9.29, 6.68, 6.62], [5.79, 4.83, 6.75], [7.04, 10.26, 6.99], [4.41, 10.2, 7.04], [8.42, 4.02, 7.14], [6.65, 2.8, 8.54], [4.55, 8.17, 8.6], [7.18, 8.08, 8.64], [9.32, 2.02, 8.92], [4.95, 11.68, 9.01], [7.04, 5.61, 9.3], [9.68, 5.5, 9.26], [7.63, 10.83, 9.38], [5.84, 9.68, 10.81], [7.16, 3.53, 10.94], [9.82, 3.52, 10.9], [8.46, 8.92, 11.06], [6.5, 12.49, 11.18], [4.99, 7.09, 11.2], [7.54, 6.3, 11.71], [9.0, 12.38, 11.64], [5.79, 4.98, 13.18], [8.67, 10.26, 13.24], [6.08, 10.55, 13.31], [7.09, 1.68, 13.58], [9.18, 7.52, 13.61], [8.46, 4.4, 13.47], [6.22, 8.06, 13.86], [9.71, 2.37, 13.94], [8.3, 11.61, 15.57], [8.79, 5.77, 15.53], [6.2, 6.03, 15.56], [5.7, 11.87, 15.65], [7.89, 8.3, 16.07], [6.49, 3.16, 16.14], [5.22, 9.17, 16.19], [9.19, 3.13, 16.33], [6.98, 10.29, 17.64], [8.96, 5.07, 18.05], [7.56, 13.01, 18.01], [6.46, 5.14, 18.08], [4.36, 11.27, 18.18], [9.01, 7.54, 18.53], [6.39, 7.63, 18.47], [5.91, 2.52, 18.67], [8.84, 9.75, 20.1], [6.26, 9.78, 20.05], [7.82, 3.44, 20.08], [5.1, 4.38, 20.5], [8.59, 6.21, 20.62], [6.42, 12.26, 20.69], [3.78, 12.38, 20.76], [5.93, 6.96, 20.87], [7.66, 8.21, 22.25], [4.52, 2.86, 22.44], [7.15, 2.94, 22.45], [5.02, 8.99, 22.58], [8.51, 10.87, 22.69], [5.82, 11.73, 23.04], [7.28, 5.39, 23.1], [4.63, 5.52, 23.13], [7.68, 12.84, 24.46], [7.14, 7.56, 24.65], [4.43, 7.54, 24.74], [4.02, 3.97, 25.02], [7.18, 10.09, 25.06], [5.11, 13.73, 25.08], [4.7, 10.07, 25.07], [6.63, 4.85, 25.53], [4.91, 2.69, 1.09], [1.31, 8.98, 1.24], [2.25, 0.79, 1.93], [3.96, 6.27, 2.42], [3.95, 9.64, 3.28], [1.3, 4.34, 3.37], [1.36, 7.67, 4.28], [3.92, 1.63, 4.68], [4.01, 4.94, 5.58], [0.45, 11.22, 5.6], [1.36, 3.0, 6.53], [3.13, 8.51, 6.94], [3.18, 11.81, 7.86], [0.46, 6.54, 7.89], [0.56, 9.86, 8.75], [3.12, 3.83, 9.21], [3.2, 7.16, 10.1], [0.51, 1.85, 10.21], [0.53, 5.2, 11.04], [2.14, 10.69, 11.52], [3.24, 2.41, 12.22], [-0.52, 8.79, 12.36], [2.36, 5.88, 13.62], [-0.62, 11.61, 14.08], [-0.58, 4.37, 14.78], [1.8, 13.31, 15.35], [1.03, 8.25, 14.99], [-1.03, 13.1, 17.16], [2.4, 6.43, 17.19], [2.34, 3.42, 18.01], [2.4, 11.26, 19.15], [-0.26, 6.01, 19.23], [2.33, 8.06, 20.14], [-0.2, 14.06, 20.71], [-0.32, 10.7, 21.36], [3.3, 4.51, 21.59], [2.35, 12.67, 22.35], [0.63, 7.21, 22.82], [3.26, 9.16, 23.82], [0.57, 3.89, 23.86], [3.15, 5.8, 24.78], [0.63, 11.72, 25.0], [0.63, 8.66, 25.88], [3.19, 13.72, 25.98], [10.21, 2.69, 1.09], [6.6, 8.98, 1.24], [7.55, 0.78, 1.93], [9.26, 6.27, 2.41], [9.24, 9.64, 3.28], [6.6, 4.34, 3.37], [6.66, 7.67, 4.29], [9.22, 1.63, 4.68], [9.31, 4.94, 5.57], [5.75, 11.22, 5.6], [6.65, 3.0, 6.53], [8.41, 8.5, 6.94], [8.48, 11.81, 7.86], [5.76, 6.54, 7.92], [5.86, 9.88, 8.78], [8.4, 3.82, 9.2], [8.46, 7.13, 10.1], [5.81, 1.83, 10.21], [5.83, 5.25, 11.14], [7.5, 10.72, 11.55], [8.45, 2.53, 12.26], [4.83, 8.88, 12.38], [7.63, 6.36, 13.82], [4.53, 11.95, 13.8], [5.02, 4.2, 14.9], [4.75, 7.48, 15.21], [7.12, 13.3, 15.23], [7.02, 9.93, 15.43], [4.33, 12.93, 17.02], [7.74, 6.55, 17.14], [7.73, 3.48, 18.03], [5.13, 9.38, 18.27], [7.67, 11.33, 19.23], [5.04, 6.03, 19.23], [7.68, 8.01, 20.18], [5.08, 14.05, 20.69], [4.97, 10.72, 21.42], [8.61, 4.49, 21.63], [7.66, 12.69, 22.39], [5.92, 7.21, 22.84], [8.56, 9.18, 23.82], [5.86, 3.9, 23.86], [8.45, 5.8, 24.79], [5.92, 11.72, 25.03], [5.93, 8.66, 25.88], [8.49, 13.72, 26.0], [-0.35, 9.47, 17.76]]}, "notes_on_the_results": {"doubts": ["For La in place of Hf, with one Hf vacancy, at the boundary: the two grains differ in potential, which draws its charge to one side, and which a real boundary's space charge would partly screen."]}, "run_times": ["search for forms and paths on the learned potential PET-MAD, 2 runs (239 to 311 atoms): 3 to 14,561 s each on 16 vCPUs (AMD EPYC 9755, Intel Xeon).", "r²SCAN relaxations of forms, paths and saddles in the DFT code, 84 runs (239 to 311 atoms): 12 to 993 s each on one H100.", "search for forms and paths on the learned potential PET-MAD, 20 runs (239 to 311 atoms): 2 to 13,161 s each on 8 vCPUs (AMD EPYC, AMD EPYC 9755, Intel Xeon).", "r²SCAN single point, with a search for lower electronic states, in the DFT code, 19 runs (239 to 312 atoms): 27 to 60 s each on one H100.", "HSE06 stresses of the perfect crystal, for its lattice, in the DFT code (12 atoms): 42 s on 16 vCPUs (AMD EPYC).", "HSE06 single point, with a search for lower electronic states, in the DFT code, 6 runs (239 to 311 atoms): 84 to 167 s each on one H100.", "r²SCAN electronic permittivity of the perfect crystal (12 atoms): 29 s on 16 vCPUs (AMD EPYC).", "DD-PBE0 stresses of the perfect crystal, for its lattice, in the DFT code (12 atoms): 34 s on 16 vCPUs (AMD EPYC).", "DD-PBE0 single point, with a search for lower electronic states, in the DFT code, 5 runs (239 to 311 atoms): 94 to 195 s each on one H100.", "PBEsol stresses of the perfect crystal, for its lattice, in the DFT code (12 atoms): 10 s on 16 vCPUs (AMD EPYC).", "PBEsol single point, with a search for lower electronic states, in the DFT code, 5 runs (239 to 311 atoms): 22 to 33 s each on one H100.", "HSE06 single point, with a search for lower electronic states, in the DFT code, 2 runs (240 to 312 atoms): 86 to 133 s each on one H200.", "DD-PBE0 single point, with a search for lower electronic states, in the DFT code, 3 runs (239 to 312 atoms): 90 to 162 s each on one H200.", "PBEsol single point, with a search for lower electronic states, in the DFT code, 3 runs (239 to 312 atoms): 17 to 25 s each on one H200.", "r²SCAN band edges of the perfect crystal (12 atoms): 5 s on 16 vCPUs (AMD EPYC).", "HSE06 band edges of the perfect crystal (12 atoms): 14 s on 16 vCPUs (AMD EPYC).", "DD-PBE0 band edges of the perfect crystal (12 atoms): 16 s on 16 vCPUs (AMD EPYC).", "PBEsol band edges of the perfect crystal (12 atoms): 4 s on 16 vCPUs (AMD EPYC).", "r²SCAN relaxations of forms, paths and saddles in the DFT code, 49 runs (239 atoms): 110 to 3,281 s each on 16 vCPUs (AMD EPYC).", "r²SCAN single point, with a search for lower electronic states, in the DFT code (239 atoms): 28 s on one H200."]}